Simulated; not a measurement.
{"step": "CCCHCHCC* → CCHCHCC* + C*", "face": "Mo(111)", "about": "Part of a network of reactions for the thermal atomic layer deposition of Mo on itself. The slab was cut from the crystal at rev-vdW-DF2's lattice (a = 3.149 Å), and is 9.7 Å thick, with its lowest 50% of atoms held. In rev-vdW-DF2 its surface energy is 8% above that of the lowest face that was tried, (110). In rev-vdW-DF2's tests of this slab with Cl, CO and an adatom, a finer k-mesh than the energies' moved an energy of adsorption by up to 0.03 eV (1.5%), a wider cell (where the site was the same) by 0.010 eV (0.6%), and more held layers by 0.06 eV (3.7%), where the percentages are of those energies' mean size.", "method": "Plane-wave PAW DFT in our DFT code. rev-vdW-DF2 made the structures and vibrations, from starts that learned potentials proposed, and r²SCAN+rVV10, optB88-vdW and RPBE are single points on those structures. optB88-vdW is close kin to rev-vdW-DF2, so their agreement shows little, and RPBE has no dispersion, so it binds large fragments too weakly. A star marks what is adsorbed. Each fragment is alone in its cell on a clean face, where a film that grows is crowded and rough. Energies are electronic, with no zero-point energy unless they say so. The slab is Mo84, with its lowest 42 atoms held, in a cell of 1.20 nm² by 25 Å, with a dipole correction. Its k-mesh is 2×2 shifted for structures and 3×3 shifted for energies, which are extrapolated from a Gaussian smearing of 0.2 eV. Each energy had a search for lower electronic states. rev-vdW-DF2's also tested for a magnet, and the other methods have spin only where it found one. Wavenumbers are with the slab held still, so by the reduced mass the stretch of a bond to one of its atoms is too low, by up to about half where that atom is much the lighter. Reactants and products are each at their lowest found, and apart, from runs that aren't among those timed here. Atoms count as bonded within 1.22 times the sum of their covalent radii plus 0.1 Å, and hollows of different stacking aren't told apart.", "search": "The learned potential PET-MAD began 18 scans and 40 guesses with the bonds half made, and refined the lowest, which it also tried at 24 other places. Another learned potential climbed from 32 copies of the lowest tops. DFT tried 1 of the lowest paths, and a lower one may exist. Moves between sites and conformers are taken to be faster than the step. One calculator jumped between all these structures, which is the likely cause of any warning on its trajectory's energy.", "known_errors": ["Against 15 barriers of small molecules on Ru, Rh, Ir and NiAl, derived from measurements (three are those of functionals that match molecular beams, one of them RPBE), the mean absolute error was 0.41 eV (46% of the mean size) in rev-vdW-DF2, 0.50 (55%) in r²SCAN+rVV10, 0.35 (39%) in optB88-vdW and 0.16 (18%) in RPBE. On average rev-vdW-DF2 put the 7 from the gas 0.56 eV (77%) too low, the 5 splittings on the surface 0.29 eV (31%) too low and the 3 recombinations 0.28 eV (22%) too high. In rev-vdW-DF2, 29 differences between them of over 0.2 eV (0.87 on average) were 58% off, and 86% had the right sign. So rev-vdW-DF2 missed our pass mark (0.2 eV and 25%, with differences under 50% off and 85% right in sign). RPBE met it. Trends between faces are barely tested. No measured case had a halogen, a precursor or a large ligand, or was on Mo or a silicide.", "A random 162 steps were searched again on PET-MAD alone, about three times as hard and from another seed. In rev-vdW-DF2 its top was over 0.1 eV lower (about 14% of a typical barrier) in 24, and that much higher in 11. Only 10 of the lower ones were converged saddles that lead to the products, and those were at most 0.5 eV lower.", "As a test of the program alone, VASP made r²SCAN+rVV10 single points on the same structures for 1099 steps of smaller fragments without spin. Its barriers differed from our DFT code's by a mean 0.004 eV (0.6% of their mean size), and by at most 0.03."], "outcome": "The top is a saddle that was converged on DFT's forces, with a negative curvature along its mode. DFT relaxations from its two sides gave the structures before and after it. Those could stop at 0.05 eV/Å, so either may be a shelf and no true minimum.", "top_above_the_reactants_eV": {"rev-vdW-DF2": 1.13, "r²SCAN+rVV10": 1.19, "optB88-vdW": 1.1, "RPBE": 1.08, "range": "0.11 eV, 10% of their mean size (0.09 eV without RPBE)"}, "reaction_energy_eV": {"rev-vdW-DF2": 0.62, "r²SCAN+rVV10": 0.67, "optB88-vdW": 0.61, "RPBE": 0.61, "range": "0.06 eV, 10% of their mean size (0.06 eV without RPBE)", "signs": "agree"}, "rates": {"about": "By transition-state theory, at kT/h over the highest in free energy of the top and the two sides, with no tunnelling, diffusion or count of equivalent paths. Where two fragments meet, a constant is per site, and is to be multiplied by both coverages. The adsorbate's atoms vibrate harmonically on a rigid slab, with imaginary modes and those under 50 cm⁻¹ raised to that, which understates the entropy of what is loosely bound.", "°C": [200, 300, 400], "forward": {"rev-vdW-DF2_zero_point_change_to_the_top_eV": -0.04, "rev-vdW-DF2_prefactor_over_the_top_at_300_°C_per_s": "8.2e+12", "log10_rate_constant_per_s": {"rev-vdW-DF2": [1.2, 3.3, 4.8], "r²SCAN+rVV10": [0.6, 2.8, 4.4], "optB88-vdW": [1.6, 3.6, 5.0], "RPBE": [1.8, 3.8, 5.2], "range": [1.2, 1.0, 0.8], "range_without_RPBE": [1.0, 0.8, 0.6]}}, "backward": {"rev-vdW-DF2_zero_point_change_to_the_top_eV": -0.02, "rev-vdW-DF2_prefactor_over_the_top_at_300_°C_per_s": "7.3e+12", "log10_rate_constant_per_s": {"rev-vdW-DF2": [7.6, 8.5, 9.2], "r²SCAN+rVV10": [7.4, 8.4, 9.1], "optB88-vdW": [7.8, 8.7, 9.3], "RPBE": [8.0, 8.9, 9.5], "range": [0.6, 0.5, 0.4], "range_without_RPBE": [0.4, 0.3, 0.2]}}}, "in_rev-vdW-DF2": {"apart": {"CCCHCHCC*": "C to 4 Mo (×4); C to 1 Mo (×2)", "C*": "C to 4 Mo", "CCHCHCC*": "C to 4 Mo (×3); C to 1 Mo (×2)"}, "along_the_path": {"before": {"eV_against_the_top_on_the_structures_mesh": -1.12, "parting_C7–C8_Å": 1.46, "bonded": "C to 4 Mo (×4); C to 1 Mo (×2)"}, "top": {"eV_against_the_top_on_the_structures_mesh": 0.0, "parting_C7–C8_Å": 2.24, "bonded": "C to 4 Mo (×3); C to 1 Mo (×2); C to 3 Mo"}, "after": {"eV_against_the_top_on_the_structures_mesh": -0.03, "parting_C7–C8_Å": 2.5, "bonded": "C to 4 Mo (×3); C to 1 Mo (×2); C to 3 Mo"}}, "at_the_top": {"bonds_to_the_slab_Å": {"C1–Mo(s)": [2.13, 2.2, 2.23, 2.25], "C2–Mo(s)": [2.28, 2.33, 2.47, 2.53], "C3–Mo(s)": [2.31], "C5–Mo(s)": [2.37], "C7–Mo(s)": [2.07, 2.12, 2.57], "C8–Mo(s)": [2.03, 2.1, 2.12, 2.17]}, "own_bonds_Å": {"C1–C2": 1.43, "C2–C3": 1.45, "C3–H4": 1.09, "C3–C5": 1.44, "C5–H6": 1.09, "C5–C7": 1.4}, "bader_charge_e": -3.24, "bader_charges_e": {"C1": -0.9, "C2": -0.48, "C3": -0.15, "H4": 0.04, "C5": -0.13, "H6": 0.05, "C7": -0.6, "C8": -1.08}, "work_function_eV": {"clean": 4.27, "with_it": 4.22}, "d_band_centre_of_the_bonded_atoms_when_clean_eV": -0.17, "largest_move_of_a_slab_atom_Å": 0.33, "wavenumbers_cm-1": "103i 250 272 304 342 362 389 398 412 442 465 531 545 715 744 803 935 1046 1158 1217 1303 1345 3036 3055", "structure_Å": "C1 0.00 0.00 0.50; C2 1.06 -0.91 0.81; C3 2.02 -0.83 1.89; H4 1.94 -0.06 2.66; C5 2.96 -1.92 2.02; H6 3.64 -1.96 2.87; C7 2.85 -2.93 1.05; C8 4.73 -3.95 0.39; Mo(s) 0.96 -0.13 -1.53; Mo(s) -1.73 0.36 -0.69; Mo(s) 0.16 2.15 0.06; Mo(s) -0.76 -2.05 0.05; Mo(s) 1.69 -2.58 -0.69; Mo(s) 3.47 -0.63 0.10; Mo(s) 2.80 -4.81 0.17; Mo(s) 4.32 -3.04 -1.53; Mo(s) 5.21 -5.67 -0.73; Mo(s) 6.69 -3.50 0.09"}}, "run_times": ["a search for a fragment's poses with the learned potential PET-MAD (92 atoms): 785 s on 16 vCPUs (Intel Xeon).", "a search for a step's saddles with the learned potential PET-MAD (92 atoms): 659 s on 16 vCPUs (AMD EPYC).", "rev-vdW-DF2 search for a saddle and its ends in our DFT code, with the learned potential PET-MAD choosing the steps (92 atoms): 406 s on 16 vCPUs (AMD EPYC).", "rev-vdW-DF2 relaxation of a slab in our DFT code (84 atoms): 71 s on 16 vCPUs (Intel Xeon).", "rev-vdW-DF2 single point on a slab in our DFT code, with a search for lower electronic states, 3 runs (84 to 92 atoms): 55 to 929 s each on 16 vCPUs (AMD EPYC, Intel Xeon).", "r²SCAN+rVV10 single point on a slab in our DFT code, with a search for lower electronic states, 2 runs (84 to 92 atoms): 183 to 457 s each on 16 vCPUs (AMD EPYC, Intel Xeon).", "optB88-vdW single point on a slab in our DFT code, with a search for lower electronic states, 2 runs (84 to 92 atoms): 81 to 273 s each on 16 vCPUs (Intel Xeon).", "RPBE single point on a slab in our DFT code, with a search for lower electronic states, 2 runs (84 to 92 atoms): 82 to 168 s each on 16 vCPUs (AMD EPYC, Intel Xeon).", "searches for saddles and their ends with a learned potential, and not DFT (92 atoms): 20 s on one shared H100.", "rev-vdW-DF2 force constants of an adsorbate by finite differences in our DFT code, 2 runs (92 atoms): 501 to 532 s each on 16 vCPUs (AMD EPYC)."]}